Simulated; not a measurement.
{"formula": "CuNi2Ge4O12", "space_group": "P-1", "property": "relaxed structure and formation energy", "method": {"name": "r²SCAN+U (U = 3 eV on Cu and 2.4 eV on Ni)", "program": "dft", "known_error": "On oxides, oxysalts and halides of mono- and divalent Cu in our tests, each left out of the fit of its elements' energies, it missed measured formation enthalpies by 0.02 eV per atom on average. Its competing phases and elements may have used any of our builds. Put on one zero, their energies agreed within 0.13 meV per atom in nine of ten, but about one magnetic run in fifty ended in another state."}, "notes": ["A learned potential took the relaxation's first steps, and DFT finished it. No distortion of lower symmetry was looked for, except any that an order of spins or orbitals brings, so the crystal may be unstable against one.", "The hull is built from a list of measured and predicted phases of these elements, in the same method. Most of those were relaxed by a learned potential and then loosely by DFT, which in a few left the potential's cell as it was.", "The energies of the metals with a U, and of O₂, F₂ and Cl₂, each have a shift that is fitted to measured formation enthalpies.", "A label such as Ge1 counts that element's sites, in the structure's order.", "The formation energy is relative to Cu's fitted energy, Ni's fitted energy, diamond Ge and O₂'s fitted energy.", "Our list of phases has no other structure of this formula, so none was compared.", "Its gap is called direct or indirect in the zone of the magnetic cell, which is twice as large as the crystal's primitive cell and folds its bands.", "In our tests on ten oxides and oxychlorides of divalent Cu, the gap in r²SCAN with a U missed measured ones by 0.4 eV on average, and was from 1.0 too narrow to 0.4 too wide.", "r²SCAN+U can choose the wrong magnetic order, or give one to a crystal that really has none.", "Where Cu is beyond divalent, the gap and the moments can be false: r²SCAN with a U gave both to LaCuO₃, whose films are paramagnetic metals (Wang et al., arXiv:2504.07369, 2025)."], "caution": "Some of these results are doubtful; see the notes after them.", "values": {"formation_energy_eV_per_atom": -1.423, "energy_above_hull_meV_per_atom": 155, "band_gap_eV": 0.48, "gap_is_direct": false, "least_direct_gap_eV": 0.5, "density_g_per_cm3": 5.14, "volume_Å3_per_atom": 11.29, "magnetic_order": "antiferromagnetic", "kind_of_order_is_decided_in_this_method": true, "net_moment_μB_per_formula_unit": 0.0, "dimensions_of_bonding": 3, "is_polar": false, "nearest_neighbours_Å": {"Ge–O": 1.74, "Ni–O": 1.89, "Cu–O": 1.9}, "neighbours": {"Cu": "6 O (2 at 1.90, 2 at 1.99 and 2 at 2.74 Å) [CuO₄ square, angles 85 to 95°; 2 more O at 3.19 Å]", "Ni": "6 O at 1.89 to 2.19 Å [NiO₆ octahedron, uneven bonds, angles 82 to 100°]", "Ge1 and Ge2": "4 O at 1.74 to 1.81 Å [GeO₄ tetrahedron, angles 95 to 123°]", "O1": "1 Ge at 1.78 Å and 1 Ni at 1.89 Å (Ge–O–Ni 119°)", "O2": "1 Ge at 1.76 Å and 2 Ni at 1.98 Å", "O3 and O5": "1 Ge at 1.74 Å, 1 Ni at 1.95 to 2.02 Å and 1 Cu at 1.90 to 1.99 Å", "O4": "2 Ge at 1.76 and 1.77 Å (127° apart) and 1 Cu at 2.74 Å", "O6": "2 Ge at 1.78 and 1.81 Å (133° apart) and 1 Ni at 2.19 Å"}, "shortest_distances_of_other_pairs_Å": {"Cu–Ni": 2.86, "Ni–Ni": 2.98, "Ni–Ge": 3.16, "Ge–Ge": 3.16, "Cu–Ge": 3.31}, "lowest_mixture_of_other_formulas": [{"formula": "GeO2", "space_group": "P4_2/mnm", "share_of_atoms": 0.474, "formation_energy_eV_per_atom": -1.917, "structure_is_from": "the Materials Project"}, {"formula": "Ni2GeO4", "space_group": "Fd-3m", "share_of_atoms": 0.368, "formation_energy_eV_per_atom": -1.587, "structure_is_from": "the Materials Project"}, {"formula": "CuO", "space_group": "C2/c", "share_of_atoms": 0.105, "formation_energy_eV_per_atom": -0.813, "structure_is_from": "the Materials Project"}, {"formula": "O2", "share_of_atoms": 0.053}], "energy_above_that_mixture_meV_per_atom": 155}, "structure": {"cell": {"a": 4.616, "b": 7.15, "c": 7.04, "alpha": 109.66, "beta": 99.87, "gamma": 91.91}, "sites": [["Cu", "1a", 0, 0, 0], ["Ni", "2i", 0.0333, 0.4255, 0.1753], ["Ge", "2i", 0.398, 0.7634, 0.6201], ["Ge", "2i", 0.4612, 0.2333, 0.8216], ["O", "2i", 0.1917, 0.5482, 0.6185], ["O", "2i", 0.2118, 0.3977, 0.9326], ["O", "2i", 0.245, 0.215, 0.2388], ["O", "2i", 0.2594, -0.0011, 0.6771], ["O", "2i", 0.2729, 0.8063, 0.9921], ["O", "2i", 0.3604, 0.6823, 0.3442]], "relaxed_in": "r²SCAN+U (U = 3 eV on Cu and 2.4 eV on Ni)", "before_relaxation": {"source": "a calculated one from the Open Quantum Materials Database", "space_group": "P-1", "cell": {"a": 4.643, "b": 7.049, "c": 7.057, "alpha": 110.97, "beta": 101.09, "gamma": 92.34}, "sites": [["Cu", "1a", 0, 0, 0], ["Ni", "2i", 0.0377, 0.4368, 0.1856], ["Ge", "2i", 0.3911, 0.7706, 0.6226], ["Ge", "2i", 0.4687, 0.2449, 0.8311], ["O", "2i", 0.2073, 0.5373, 0.6073], ["O", "2i", 0.2262, 0.407, 0.9448], ["O", "2i", 0.238, 0.203, 0.2396], ["O", "2i", 0.242, 0.0063, 0.6856], ["O", "2i", 0.2658, 0.8111, 0.9816], ["O", "2i", 0.3438, 0.6947, 0.3426]]}}, "notes_on_the_results": {"notes": ["Through its 6 O, Cu shares edges with 2 Ni, and corners with 8 Ge. Through its 6 O, Ni shares edges with 1 Cu and 1 Ni, and corners with 7 Ge. Through its 4 O, Ge1 shares corners with 2 Cu, 3 Ni and 2 Ge (Ge–O–Ge 127 to 133°). Through its 4 O, Ge2 shares corners with 2 Cu, 4 Ni and 2 Ge (Ge–O–Ge 127 to 133°).", "Occupations of the d shells' natural orbitals, out of 1 for each spin, with U = 3 eV on Cu and 2.4 eV on Ni: Cu, majority 1.00 × 2, 0.99 × 2, 0.98 and minority 1.00 × 3, 0.98, 0.32; Ni, majority 1.00 × 3, 0.99, 0.83 and minority 1.00 × 2, 0.98, 0.22, 0.16.", "The electrons with a U may settle in several states, and this is the lowest that a search found in this cell."]}, "run_times": {"relaxation_and_ground_state": ["The learned potential PET-OMat, first guess at the structure, which DFT may not use (19 atoms): 11 s on 4 vCPUs (AMD EPYC).", "r²SCAN+U single point, 30 runs: from 8 s (19 atoms, 48 k-points, spin-polarised) to 55 s (19 atoms, 200 k-points, spin-polarised) on 16 vCPUs (AMD EPYC), summing to 13 min.", "r²SCAN+U search for the lowest filling of the orbitals, 2 runs (spin-polarised, light settings): 39 s (38 atoms, 8 k-points) and 50 s (19 atoms, 12 k-points) on 4 vCPUs (AMD EPYC).", "r²SCAN+U relaxation, 4 runs (19 atoms): from 21 s (180 k-points, 2 steps) to 2.1 min (200 k-points, spin-polarised, 7 steps) on 16 vCPUs (AMD EPYC), summing to 4.6 min.", "r²SCAN+U single point with band energies, 2 runs (38 atoms, 100 k-points, spin-polarised): 56 s (bands at 30 k-points) and 2.5 min (bands at 191 k-points) on 16 vCPUs (AMD EPYC).", "Together these used 5.6 vCPU-hours."]}}